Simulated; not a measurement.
{"material": "amorphous SiO₂/largely crystalline HfO₂ with an oxide layer of 50% Al and 50% Ta, at 10.9×10¹⁴ cations/cm²", "family": "thinner and thicker dipole layers between amorphous silica and largely crystalline hafnia", "design": {"dopant": "Ta", "codopant": "Al", "share": 50, "cations": 12}, "added_cations_1e14_per_cm2": {"Al": 5.44, "Ta": 5.44}, "method": "Learned potentials made this structure. NEP89 quenched the two films, and PET-MAD relaxed them, and then, with every mass set to 25 u, melted the middle of the stack at 5000 K, held it at 3200 K for 4.5 ps, cooled it to 1400 K in 9 ps and then to 100 K, and relaxed it. r²SCAN at 500 eV (PAW, Γ point, dipole correction) then relaxed it for up to 12 steps, towards 0.12 eV/Å. Atoms tagged 0 stayed where the potentials put them, and those tagged 2 moved as one body. The undoped stacks' and crystalline oxides' values were calculated beforehand in the DFT code, with the same PAW files. A threshold shift is the vacuum step of a blank, which is the same stack with a layer of HfO₂, less this stack's. The blank's layer has as many cations as this one. What HSE06 adds to the blank is taken from a blank with eight. No cell was tested for whether bonds still join the silica to the hafnia.", "check_against_measurements": "At this dose the method failed its check. With La, Al and Y, mean shifts from the blank were 0.37 V off, where predicting no shift gives 0.29, though the three came out in the measured order. From the stack with no layer, which wasn't the check's zero, they were 0.20 V off. The measured values were interpolated or scaled from other doses, and the other elements and quantities are unchecked at this one. Measured with Al alone, in other stacks: +40 mV for each 10¹⁴/cm² (Suarez-Segovia et al., IEEE Electron Device Letters), and +0.12 V for 0.56 nm of its oxide (Zheng et al., IEEE Transactions on Electron Devices, 2022). Measured with Ta alone, in other stacks: about +0.1 V from a cap of unknown dose (Sato et al., VLSI Symposium 2008).", "limits": "There is no silicon channel, gate metal or fixed charge, and the layer was put at the interface by hand. The potentials have no explicit long-range electrostatics. PET-MAD's energies favour large dipoles more than r²SCAN's do, so it probably exaggerates differences between layers. The slab's free faces can set its gap. The melt's height is fixed by an assumed volume for each oxide, which the added thickness mostly repeats.", "note": "This is one small glass. Its step scatters from glass to glass by 0.6 to 1.2 V, depending on the layer, so only the mean of many is a prediction. A state's shares are as the DFT code divides it among the atoms, and another division would give other shares.", "zero_of_the_shifts": "The blank only adds HfO₂ to HfO₂, which should shift nothing, yet its vacuum step lies 0.41 ± 0.05 V from that of the stack with no layer, for an unknown cause. So the zero of these shifts is unsure by about that much, and those from the blank were mostly more negative than the measured ones.", "threshold_shift_of_all_cells_V": {"mean": 0.024, "standard_error": 0.073, "cells": 128, "mean_from_the_stack_with_no_layer": 0.434}, "r2SCAN": {"vacuum_step_hafnia_less_silica_eV": -3.025, "slab_gap_eV": 3.003, "highest_filled_state_shares": {"O": 0.96, "Si": 0.03, "Hf": 0.0, "Al": 0.01, "Ta": 0.0}, "lowest_empty_state_shares": {"O": 0.41, "Si": 0.0, "Hf": 0.53, "Al": 0.0, "Ta": 0.06}, "threshold_shift_V": 1.74, "largest_force_left_eV_per_angstrom": 0.084, "dopants": {"Al": {"effective_coordination_number": 3.91, "oxygen_bond_angstrom": 1.758, "share_of_its_oxygens_on_Si": 0.19, "share_of_its_oxygens_on_Hf": 0.33}, "Ta": {"effective_coordination_number": 4.47, "oxygen_bond_angstrom": 1.921, "share_of_its_oxygens_on_Si": 0.0, "share_of_its_oxygens_on_Hf": 0.58}}, "Si_O_Si_bridges": 46, "oxygens_on_one_Si": 4, "O_O_bonds": 0}, "structure_from_the_learned_potentials": {"cell_angstrom": [10.5, 10.5, 31.0], "elements": "O O Si Si Si Si O Si O O O Si O O O O O O O O Si Si Si Si O O O O O O O Si O O O O O O Si O Si O O O Si Si Si Si O O Si Si Si O O O Si O O O O O O Si Si Si O O O O O O Hf O O O Hf O Hf O O Hf Hf O Hf O O O O Hf O Hf Hf O O O O O O O O O O O O O O O O Hf O O Hf Hf O Hf O O O O Hf Hf Hf O Hf Hf Hf Hf O O O O O O Hf O O O O Hf Hf O O Hf O Al O Al Ta O O Ta O O O O O O O Al O Ta O Ta Al O O Ta O O O O O O Ta O Al O Al O", "tags": "010000111110011101010010010000100010011011011011111011111011000100110000112111222221222122211122112221212111111212222112121212211211222112112121111111111111111111111111111111111111", "positions_angstrom": [[1.488, 1.186, 7.207], [3.877, 1.433, 10.262], [5.208, 3.607, 6.551], [2.001, 6.512, 8.772], [0.108, 1.765, 7.902], [2.524, 10.424, 6.981], [0.295, 3.97, 11.293], [8.341, 1.212, 12.045], [3.432, 3.716, 11.031], [4.093, 2.143, 12.984], [7.224, 2.359, 12.305], [10.142, 4.735, 8.202], [2.964, 9.984, 8.5], [10.132, 8.93, 10.368], [4.458, 9.501, 10.492], [8.244, 10.498, 13.128], [0.076, 7.246, 5.408], [7.295, 8.186, 13.943], [6.92, 10.474, 6.42], [3.307, 10.19, 13.027], [5.449, 0.636, 6.754], [6.545, 5.991, 6.693], [4.206, 4.981, 11.635], [3.738, 6.014, 6.416], [5.057, 3.62, 8.168], [6.561, 3.752, 10.193], [7.717, 6.801, 5.937], [5.443, 2.107, 6.074], [2.614, 6.814, 5.584], [1.752, 9.341, 6.05], [1.9, 7.29, 10.158], [5.653, 4.68, 9.231], [9.348, 0.839, 7.392], [1.266, 7.563, 7.776], [7.718, 8.597, 11.285], [9.539, 5.99, 7.381], [3.376, 6.123, 8.001], [4.113, 7.873, 12.481], [9.547, 4.957, 10.99], [9.103, 8.836, 6.523], [4.373, 9.42, 12.124], [0.23, 1.852, 9.533], [10.342, 3.314, 7.421], [9.812, 1.818, 12.13], [6.886, 3.866, 11.778], [9.23, 7.217, 6.337], [3.342, 2.215, 11.575], [7.279, 9.222, 12.737], [4.757, 5.621, 10.229], [9.132, 4.573, 9.456], [0.418, 2.365, 11.091], [4.172, 0.146, 9.379], [2.719, 7.224, 13.014], [8.25, 4.742, 11.937], [10.027, 6.48, 11.13], [1.327, 7.931, 12.439], [0.563, 7.716, 11.025], [7.96, 9.428, 8.617], [1.781, 1.814, 11.687], [8.279, 0.509, 10.574], [6.523, 4.466, 6.125], [3.907, 4.44, 5.988], [3.986, 0.092, 6.234], [8.55, 9.451, 10.163], [1.427, 7.761, 6.159], [8.323, 10.082, 7.19], [5.588, 4.584, 12.472], [3.036, 5.713, 12.458], [5.176, 6.732, 6.226], [1.083, 5.178, 8.812], [6.45, 5.825, 8.344], [5.37, 0.556, 8.373], [7.142, 2.073, 21.51], [7.462, 1.26, 16.586], [7.504, 4.288, 23.77], [5.496, 0.075, 18.091], [5.858, 9.804, 20.045], [9.415, 5.619, 21.803], [7.505, 8.069, 25.149], [0.51, 6.822, 23.567], [4.005, 4.294, 23.779], [5.756, 5.405, 24.053], [4.003, 8.072, 25.155], [9.207, 8.175, 21.715], [5.755, 0.161, 24.062], [0.505, 4.293, 23.779], [9.255, 1.523, 25.542], [7.165, 3.503, 19.955], [2.254, 1.528, 25.549], [4.005, 2.824, 25.173], [5.755, 1.525, 25.539], [0.497, 7.134, 21.427], [7.447, 7.07, 21.488], [5.257, 2.97, 21.192], [2.255, 9.22, 25.586], [2.255, 3.973, 25.592], [5.833, 5.744, 21.961], [1.115, 1.003, 19.723], [9.251, 3.968, 25.591], [0.508, 9.547, 23.769], [3.997, 1.575, 23.586], [9.299, 0.124, 18.539], [2.253, 6.778, 25.533], [3.283, 2.842, 19.488], [7.503, 1.57, 23.584], [7.44, 0.593, 20.222], [2.228, 3.007, 21.81], [5.613, 8.205, 21.36], [3.966, 10.494, 20.237], [9.117, 9.75, 20.351], [5.358, 2.766, 17.918], [3.993, 6.823, 23.569], [7.3, 7.125, 18.155], [0.507, 8.07, 25.154], [5.757, 9.216, 25.581], [2.255, 0.166, 24.067], [7.505, 9.543, 23.763], [0.312, 8.668, 19.802], [0.823, 6.095, 19.676], [4.003, 9.548, 23.769], [2.144, 9.703, 19.86], [0.505, 2.823, 25.174], [3.768, 1.597, 21.511], [9.256, 6.773, 25.521], [0.467, 1.926, 21.494], [9.255, 5.404, 24.053], [2.254, 5.41, 24.058], [4.101, 6.822, 21.477], [5.679, 0.532, 21.96], [5.758, 3.97, 25.592], [9.71, 3.594, 15.156], [2.09, 0.382, 21.941], [5.753, 6.776, 25.52], [0.507, 1.575, 23.587], [7.505, 2.821, 25.17], [0.422, 3.484, 20.033], [9.559, 0.382, 21.895], [9.254, 9.214, 25.579], [9.038, 2.872, 21.499], [9.053, 4.346, 20.025], [9.256, 0.16, 24.062], [2.467, 8.111, 21.18], [7.503, 6.817, 23.565], [2.138, 4.446, 20.331], [7.642, 8.944, 16.719], [2.617, 5.711, 15.568], [4.142, 5.257, 16.179], [5.789, 5.118, 16.425], [5.336, 3.906, 19.347], [5.24, 8.228, 18.593], [9.878, 1.307, 16.072], [0.623, 7.392, 17.928], [2.529, 8.338, 18.27], [6.727, 6.61, 16.253], [1.88, 4.267, 14.888], [9.294, 6.918, 17.911], [4.89, 8.646, 15.865], [0.063, 8.957, 16.839], [8.963, 3.724, 18.014], [2.192, 1.797, 18.456], [1.936, 1.412, 14.74], [4.154, 9.326, 17.401], [1.488, 2.824, 17.285], [9.143, 10.225, 16.805], [3.573, 0.978, 14.183], [5.831, 9.904, 12.631], [3.992, 5.349, 19.984], [8.461, 2.977, 16.396], [2.201, 5.703, 21.932], [6.904, 3.853, 15.904], [2.791, 0.23, 17.954], [4.514, 0.822, 15.722], [7.558, 8.548, 19.762], [6.059, 5.313, 18.253], [1.008, 2.792, 15.481], [2.556, 7.132, 14.592], [5.704, 1.365, 16.859], [7.831, 6.037, 19.849], [6.563, 8.164, 15.469], [1.411, 6.192, 16.858]]}, "structure_after_r2SCAN": {"cell_angstrom": [10.5, 10.5, 31.0], "elements": "O O Si Si Si Si O Si O O O Si O O O O O O O O Si Si Si Si O O O O O O O Si O O O O O O Si O Si O O O Si Si Si Si O O Si Si Si O O O Si O O O O O O Si Si Si O O O O O O Hf O O O Hf O Hf O O Hf Hf O Hf O O O O Hf O Hf Hf O O O O O O O O O O O O O O O O Hf O O Hf Hf O Hf O O O O Hf Hf Hf O Hf Hf Hf Hf O O O O O O Hf O O O O Hf Hf O O Hf O Al O Al Ta O O Ta O O O O O O O Al O Ta O Ta Al O O Ta O O O O O O Ta O Al O Al O", "tags": "010000111110011101010010010000100010011011011011111011111011000100110000112111222221222122211122112221212111111212222112121212211211222112112121111111111111111111111111111111111111", "positions_angstrom": [[1.488, 1.186, 7.207], [3.939, 1.372, 10.347], [5.208, 3.607, 6.551], [2.001, 6.512, 8.772], [0.108, 1.765, 7.902], [2.524, 10.424, 6.981], [0.254, 3.916, 11.307], [8.33, 1.156, 12.054], [3.455, 3.648, 11.044], [3.954, 2.068, 13.075], [7.216, 2.31, 12.302], [10.142, 4.735, 8.202], [2.964, 9.984, 8.5], [10.121, 8.905, 10.383], [4.49, 9.415, 10.412], [8.166, 10.426, 13.123], [0.076, 7.246, 5.408], [7.254, 8.038, 13.804], [6.92, 10.474, 6.42], [3.167, 10.108, 12.766], [5.449, 0.636, 6.754], [6.545, 5.991, 6.693], [4.21, 4.921, 11.634], [3.738, 6.014, 6.416], [5.057, 3.62, 8.168], [6.556, 3.742, 10.197], [7.717, 6.801, 5.937], [5.443, 2.107, 6.074], [2.614, 6.814, 5.584], [1.752, 9.341, 6.05], [1.891, 7.279, 10.169], [5.653, 4.68, 9.231], [9.348, 0.839, 7.392], [1.266, 7.563, 7.776], [7.676, 8.572, 11.218], [9.539, 5.99, 7.381], [3.376, 6.123, 8.001], [4.072, 7.797, 12.51], [9.529, 4.926, 10.985], [9.103, 8.836, 6.523], [4.328, 9.318, 12.021], [0.183, 1.82, 9.537], [10.342, 3.314, 7.421], [9.814, 1.745, 12.178], [6.885, 3.825, 11.777], [9.23, 7.217, 6.337], [3.317, 2.161, 11.605], [7.218, 9.152, 12.666], [4.75, 5.595, 10.252], [9.124, 4.566, 9.454], [0.381, 2.317, 11.084], [4.172, 0.146, 9.379], [2.666, 7.129, 13.0], [8.242, 4.701, 11.948], [10.018, 6.445, 11.136], [1.292, 7.864, 12.453], [0.545, 7.683, 11.022], [7.96, 9.428, 8.617], [1.756, 1.772, 11.641], [8.292, 0.482, 10.582], [6.523, 4.466, 6.125], [3.907, 4.44, 5.988], [3.986, 0.092, 6.234], [8.552, 9.43, 10.139], [1.427, 7.761, 6.159], [8.323, 10.082, 7.19], [5.581, 4.522, 12.493], [3.02, 5.628, 12.455], [5.176, 6.732, 6.226], [1.083, 5.178, 8.812], [6.45, 5.825, 8.344], [5.37, 0.556, 8.373], [6.745, 1.742, 21.17], [7.112, 0.88, 16.26], [7.09, 3.998, 23.44], [5.147, -0.268, 17.811], [5.436, 9.474, 19.724], [9.013, 5.31, 21.491], [7.09, 7.779, 24.819], [0.095, 6.532, 23.237], [3.59, 4.004, 23.449], [5.34, 5.114, 23.723], [3.588, 7.782, 24.824], [8.797, 7.863, 21.396], [5.34, -0.13, 23.731], [0.09, 4.003, 23.449], [8.84, 1.233, 25.211], [6.758, 3.198, 19.668], [1.839, 1.238, 25.219], [3.59, 2.534, 24.843], [5.34, 1.235, 25.209], [0.09, 6.822, 21.092], [7.04, 6.751, 21.154], [4.849, 2.639, 20.872], [1.84, 8.93, 25.256], [1.84, 3.682, 25.262], [5.423, 5.424, 21.638], [0.747, 0.694, 19.389], [8.836, 3.678, 25.261], [0.093, 9.257, 23.439], [3.582, 1.284, 23.256], [8.934, -0.238, 18.197], [1.838, 6.487, 25.202], [2.885, 2.516, 19.164], [7.088, 1.28, 23.254], [7.036, 0.259, 19.895], [1.823, 2.7, 21.482], [5.196, 7.868, 21.031], [3.545, 10.152, 19.936], [8.701, 9.418, 20.013], [5.015, 2.4, 17.658], [3.578, 6.533, 23.238], [6.93, 6.784, 17.828], [0.092, 7.78, 24.824], [5.342, 8.926, 25.251], [1.84, -0.124, 23.736], [7.09, 9.253, 23.432], [-0.092, 8.34, 19.482], [0.437, 5.78, 19.349], [3.588, 9.257, 23.439], [1.741, 9.363, 19.463], [0.09, 2.533, 24.843], [3.351, 1.275, 21.174], [8.841, 6.483, 25.191], [0.068, 1.608, 21.153], [8.84, 5.114, 23.723], [1.84, 5.12, 23.728], [3.685, 6.511, 21.141], [5.267, 0.217, 21.638], [5.343, 3.68, 25.262], [9.322, 3.304, 14.882], [1.676, 0.089, 21.635], [5.338, 6.486, 25.189], [0.092, 1.285, 23.256], [7.09, 2.531, 24.839], [0.019, 3.166, 19.715], [9.15, 0.065, 21.556], [8.839, 8.923, 25.249], [8.634, 2.551, 21.178], [8.646, 4.015, 19.705], [8.841, -0.13, 23.732], [2.067, 7.792, 20.832], [7.088, 6.526, 23.235], [1.735, 4.124, 19.998], [7.284, 8.572, 16.522], [2.292, 5.365, 15.316], [3.747, 4.76, 15.972], [5.417, 4.757, 16.112], [4.934, 3.588, 19.04], [4.785, 7.918, 18.271], [9.538, 1.004, 15.796], [0.243, 7.033, 17.598], [2.098, 8.021, 17.895], [6.337, 6.26, 15.917], [1.489, 3.994, 14.552], [8.906, 6.559, 17.599], [4.624, 8.337, 15.535], [-0.332, 8.589, 16.495], [8.557, 3.364, 17.728], [1.8, 1.488, 18.108], [1.621, 1.116, 14.529], [3.797, 9.029, 17.012], [1.111, 2.568, 16.971], [8.782, 9.882, 16.455], [3.283, 0.776, 14.036], [5.752, 9.808, 12.63], [3.589, 5.029, 19.664], [8.097, 2.624, 16.097], [1.786, 5.387, 21.606], [6.513, 3.469, 15.623], [2.415, -0.083, 17.639], [4.133, 0.411, 15.577], [7.141, 8.208, 19.453], [5.689, 4.974, 17.937], [0.634, 2.51, 15.164], [2.436, 6.929, 14.57], [5.383, 1.021, 16.611], [7.441, 5.708, 19.539], [6.285, 7.845, 15.18], [1.017, 5.811, 16.548]]}, "run_times": ["melt and quench of 2 cells with the learned potential PET-MAD, 64 runs (180 atoms): 3,320 to 6,117 s each on 4 vCPUs (AMD EPYC, Intel Xeon).", "r²SCAN relaxation, 128 runs (180 atoms): 128 to 906 s each on 16 vCPUs (AMD EPYC, Intel Xeon).", "HSE06 single point, 4 runs (180 atoms): 454 to 671 s each on 16 vCPUs (AMD EPYC)."]}